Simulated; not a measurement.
{"formula": "Sr(NO3)2", "space_group": "Fdd2", "property": "piezoelectric response", "method": {"name": "r²SCAN, from the Berry phases and stresses of strained cells, the Born charges and the vibrations at Γ, at 0 K", "program": "dft", "known_error": "In our tests of r²SCAN on three crystals like wurtzite, d₃₃ was 2 to 20% from the measured one, and a soft crystal's coefficients, or those whose electrons' and atoms' parts largely cancel, can be much further off."}, "notes": ["The coefficients are the independent ones of one domain, in Voigt's notation, with x along a and y in the plane of a and b. e is for a held strain, and d for a free crystal. Both change sign in the inverted crystal.", "The remaining notes are on the crystal's structure and ground state.", "The gap in r²SCAN is typically 20 to 30% too narrow, by our tests."], "caution": "Some of these results are doubtful; see the notes after them.", "values": {"largest_longitudinal_e_C_per_m2": null, "largest_longitudinal_d_pC_per_N": null, "largest_shear_d_pC_per_N": null, "size_of_hydrostatic_d_pC_per_N": null, "largest_longitudinal_g_mV_m_per_N": null, "largest_thickness_coupling_k2_percent": null, "largest_shear_thickness_coupling_k2_percent": null, "largest_clamped_film_e31f_C_per_m2": null, "largest_harvesting_figure_GPa": null, "e_C_per_m2": null, "d_pC_per_N": null}, "structure": {"cell": {"a": 11.276, "b": 12.289, "c": 6.965}, "sites": [["Sr", "8a", 0, 0, 0], ["N", "16b", 0.0265, 0.215, 0.6307], ["O", "16b", 0.0186, 0.3642, 0.2162], ["O", "16b", 0.0352, 0.1994, 0.1182], ["O", "16b", 0.1235, 0.4601, 0.8096]], "relaxed_in": "r²SCAN", "starting_structure": "a calculated one from the Alexandria database"}, "ground_state": {"method": "r²SCAN", "program": "dft", "energy_above_hull_meV_per_atom": 29, "magnetic_order": "none"}, "notes_on_the_results": {"notes": ["The numbers that follow are only as calculated, and are too unsure to count as results. A small error in the forces would change the coefficients e by more than a quarter, mostly through the vibration at 40 cm⁻¹. That vibration's kinetic energy is 58% O and 38% Sr.", "Piezoelectric stress coefficients, with x along a and y in the plane of a and b: e₁₅ = 0.81, e₂₄ = −0.15, e₃₁ = 0.14, e₃₂ = −0.14 and e₃₃ = 0.07 C/m². Strain coefficients, for a free crystal, as calculated but too unsure to count: d₁₅ = 92.3, d₂₄ = −22.3, d₃₁ = 4.1, d₃₂ = −5.8 and d₃₃ = 3.5 pC/N.", "Elastic constants, with the atoms free and no field: C₁₁ = 58.2, C₁₂ = 36.2, C₁₃ = 32.0, C₂₂ = 69.2, C₂₃ = 33.2, C₃₃ = 36.8, C₄₄ = 6.9, C₅₅ = 8.8 and C₆₆ = 13.9 GPa.", "The longitudinal e is largest in size along (x, y, z) = (0.81, 0.00, 0.59), at +0.69 C/m². Of that, +0.10 comes from the electrons with the atoms held, and +0.59 from the atoms' shifts, to which the vibration at 40 cm⁻¹ (58% O and 38% Sr, by kinetic energy) gives +0.76.", "The coupling k² of a plate's longitudinal thickness vibration is too unsure to count as a result, since a strain or a vibration is so soft that a small error in its stiffness would change it by more than a quarter. A shear thickness vibration's k² is too unsure to count as a result, since a small error in the forces would change it by more than a quarter.", "A clamped film's transverse coefficient e₃₁,f is too unsure to count as a result, since a small error in the forces would change it by more than a quarter.", "The strain coefficients d are too unsure to count one by one, since together they would change by more than a quarter with C₁₁, C₂₂, … C₆₆ each 1 GPa stiffer and the vibrations stiffer by their likely error. Most of that change comes from the vibrations, the lowest of which is at 40 cm⁻¹. So stiffened, the largest longitudinal d would be 15.5 pC/N, a plate's largest voltage coefficient g would be 170 mV m/N and the largest shear coefficient would be 35.4 pC/N. The hydrostatic coefficient, which is the polarisation that an equal pressure on all sides gives, is less sensitive, and is 1.8 pC/N in size. For a field along the polar axis, in whichever sense gives the larger result, the least of the three principal strain coefficients is −4.1 pC/N.", "Those oversensitive figures came out as follows: the longitudinal k² 8.5%, the shear k² 35.5%, e₃₁,f 0.92 C/m², e₃₁,f²/ε 8.2 GPa, the largest longitudinal d 37.8 pC/N, a plate's largest g 280.9 mV m/N and the largest shear coefficient 92.3 pC/N.", "The remaining notes are on the crystal's structure and ground state.", "The crystal lies 29 meV per atom above another structure of this formula, a measured one (COD 9011344) in space group Pa-3."]}, "run_times": {"this_property": ["r²SCAN DFPT Γ-point phonons, permittivity and Born charges with their ground state (18 atoms, 45 k-points, further k-points of its own for the field's response): 26 s on 16 vCPUs (AMD EPYC).", "r²SCAN single point with Berry-phase polarisation, 7 runs (18 atoms, 4×4×4 k-mesh): 20 to 25 s each on 4 vCPUs (Intel Xeon), summing to 2.5 min.", "Together these used 17 vCPU-minutes."]}}